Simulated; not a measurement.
{"material": "amorphous SiO₂/largely crystalline HfO₂ with an oxide layer of 75% Al and 25% Ce", "family": "dipole layers between amorphous silica and largely crystalline hafnia", "design": {"dopant": "Al", "codopant": "Ce", "share": 25}, "added_cations_1e14_per_cm2": {"Al": 5.44, "Ce": 1.81}, "method": "Learned potentials made this structure. NEP89 quenched the two films, and PET-MAD relaxed them, and then, with every mass set to 25 u, melted the middle of the stack at 5000 K, held it at 3200 K for 4.5 ps, cooled it to 1400 K in 9 ps and then to 100 K, and relaxed it. r²SCAN at 500 eV (PAW, Γ point, dipole correction) then relaxed it for up to 12 steps, towards 0.12 eV/Å. Atoms tagged 0 stayed where the potentials put them, and those tagged 2 moved as one body. The undoped stacks' and crystalline oxides' values were calculated beforehand in the DFT code, with the same PAW files. A threshold shift is the vacuum step of a blank, which is the same stack with a layer of HfO₂, less this stack's.", "check_against_measurements": "This method missed its check: for six elements, differences between mean shifts were 0.32 V off, where 0.25 was allowed and predicting no change gives 0.44. That supports a large change's direction, and not its size. The other quantities are unchecked. Measured with Al alone, in other stacks: +40 mV for each 10¹⁴/cm² (Suarez-Segovia et al., IEEE Electron Device Letters), and +0.12 V for 0.56 nm of its oxide (Zheng et al., IEEE Transactions on Electron Devices, 2022). No measured shift was compared for Ce.", "limits": "There is no silicon channel, gate metal or fixed charge, and the layer was put at the interface by hand. The potentials have no explicit long-range electrostatics. PET-MAD's energies favour large dipoles more than r²SCAN's do, so it probably exaggerates differences between layers. The slab's free faces can set its gap. The melt's height is fixed by an assumed volume for each oxide, which the added thickness mostly repeats.", "note": "This is one small glass. Its step scatters from glass to glass by 0.6 to 1.2 V, depending on the layer, so only the mean of many is a prediction. A state's shares are as the DFT code divides it among the atoms, and another division would give other shares.", "zero_of_the_shifts": "The blank only adds HfO₂ to HfO₂, which should shift nothing, yet its vacuum step lies 0.26 ± 0.05 V from that of the stack with no layer, for an unknown cause. So the zero of these shifts is unsure by about that much, and those from the blank were mostly more negative than the measured ones. This layer's mean shift is negative from the blank and positive from the stack with no layer, so the calculation doesn't show which way it moves a threshold.", "threshold_shift_of_all_cells_V": {"mean": -0.021, "standard_error": 0.073, "cells": 122, "mean_from_the_stack_with_no_layer": 0.248}, "r2SCAN": {"vacuum_step_hafnia_less_silica_eV": -2.122, "slab_gap_eV": 0.889, "highest_filled_state_shares": {"O": 0.95, "Si": 0.03, "Hf": 0.0, "Al": 0.02, "Ce": 0.0}, "lowest_empty_state_shares": {"O": 0.03, "Si": 0.0, "Hf": 0.0, "Al": 0.0, "Ce": 0.96}, "threshold_shift_V": 0.281, "largest_force_left_eV_per_angstrom": 0.093, "dopants": {"Al": {"effective_coordination_number": 4.25, "oxygen_bond_angstrom": 1.781, "share_of_its_oxygens_on_Si": 0.63, "share_of_its_oxygens_on_Hf": 0.21}, "Ce": {"effective_coordination_number": 4.73, "oxygen_bond_angstrom": 2.251, "share_of_its_oxygens_on_Si": 0.17, "share_of_its_oxygens_on_Hf": 0.83}}, "Si_O_Si_bridges": 41, "oxygens_on_one_Si": 14, "O_O_bonds": 0}, "structure_from_the_learned_potentials": {"cell_angstrom": [10.5, 10.5, 29.0], "elements": "O Si O Si O O Si Si O Si O Si O O O O Si O O O O Si Si O O O Si O O O O O Si O O O O Si O O O O Si O O Si Si Si O O O Si O O Si O O O O O O Si Si O O O O O Si Si Si Si O Hf O O Hf O O O Hf Hf O O O Hf O Hf O Hf O O Hf O O O O Hf O O O O O Hf Hf O O Hf Hf O O Hf Hf O Hf O O Hf O O O O O O O O Hf O Hf O Hf O O O O O O Hf O O O Hf Hf Hf Al Al O O Al Ce O O O O O Ce O O Al O Al O Al O O", "tags": "001110000111110001010111100110010101011101101011111100110110000000000011112222222112121111212222121111112121222222222121111222211122121211112111111111111111111111111", "positions_angstrom": [[10.264, 2.8, 5.678], [2.263, 7.018, 7.222], [6.569, 3.697, 13.37], [7.667, 3.392, 14.513], [3.395, 7.542, 11.352], [3.798, 2.827, 8.467], [10.419, 5.594, 7.718], [8.931, 3.667, 6.187], [3.517, 6.931, 6.219], [4.199, 8.734, 12.086], [5.064, 1.57, 10.275], [4.075, 2.859, 10.143], [8.473, 4.315, 11.311], [4.692, 9.684, 10.879], [2.628, 7.058, 8.803], [5.298, 7.05, 8.043], [6.586, 6.3, 8.635], [7.617, 4.377, 15.845], [7.691, 7.498, 8.7], [9.048, 6.827, 10.837], [1.378, 5.684, 7.039], [8.55, 0.106, 11.695], [3.293, 9.818, 14.852], [9.185, 2.326, 10.095], [10.149, 0.042, 11.233], [4.754, 1.205, 6.526], [3.985, 2.627, 6.863], [7.248, 0.001, 10.732], [8.414, 9.932, 13.167], [5.816, 10.239, 8.496], [1.142, 0.468, 6.308], [3.295, 9.456, 13.27], [9.658, 3.0, 8.748], [1.978, 2.24, 14.575], [2.437, 2.69, 6.314], [2.546, 6.256, 15.275], [10.167, 6.987, 8.494], [7.893, 5.797, 11.298], [4.991, 3.891, 11.116], [1.689, 9.927, 15.328], [7.506, 3.908, 5.4], [1.066, 8.314, 10.666], [5.735, 0.12, 10.091], [3.308, 9.922, 7.618], [4.134, 2.906, 13.412], [5.055, 7.336, 6.456], [0.255, 9.57, 10.062], [9.06, 7.603, 9.44], [6.654, 5.827, 10.203], [8.483, 1.678, 12.354], [9.286, 9.16, 9.525], [5.109, 4.013, 12.739], [1.452, 8.335, 6.714], [1.031, 9.946, 8.715], [2.163, 7.11, 10.394], [2.645, 3.056, 10.84], [5.306, 8.948, 6.232], [1.621, 5.688, 10.863], [7.542, 6.24, 12.782], [5.923, 6.235, 5.59], [10.247, 4.506, 8.9], [1.723, 9.815, 7.293], [6.281, 4.722, 6.162], [6.855, 5.044, 7.651], [4.933, 3.802, 6.234], [8.547, 2.899, 7.569], [9.44, 5.187, 6.496], [0.447, 2.175, 8.163], [0.943, 2.064, 6.593], [4.836, 10.209, 7.191], [3.592, 2.348, 14.809], [9.232, 2.956, 11.618], [5.688, 7.769, 17.764], [8.245, 6.587, 15.81], [0.544, 6.202, 23.536], [0.539, 8.643, 23.598], [9.294, 2.255, 23.175], [2.29, 6.251, 21.578], [4.039, 6.2, 23.535], [2.291, 1.003, 21.594], [2.29, 7.497, 23.167], [4.198, 3.669, 18.059], [10.189, 1.401, 14.691], [9.29, 8.976, 21.784], [2.675, 7.276, 17.754], [5.793, 2.255, 23.175], [3.996, 10.245, 19.932], [5.611, 1.065, 19.476], [9.571, 4.77, 18.13], [2.431, 6.136, 19.429], [5.787, 6.255, 21.577], [5.486, 8.231, 12.854], [0.543, 4.838, 22.059], [2.291, 3.721, 21.778], [7.542, 8.644, 23.6], [0.541, 3.4, 23.594], [7.508, 0.154, 19.849], [9.291, 7.499, 23.168], [0.612, 2.319, 19.574], [4.121, 7.519, 19.773], [7.594, 7.766, 19.646], [5.516, 5.172, 17.736], [0.599, 5.328, 20.003], [9.246, 6.263, 19.457], [4.041, 10.09, 22.076], [0.506, 10.284, 20.023], [9.294, 6.251, 21.581], [0.533, 3.475, 17.834], [7.542, 10.091, 22.078], [5.792, 3.726, 21.78], [7.542, 0.958, 23.552], [2.292, 2.253, 23.176], [0.541, 10.09, 22.076], [9.295, 3.721, 21.776], [7.544, 4.838, 22.057], [0.544, 0.956, 23.552], [4.039, 8.642, 23.596], [9.425, 0.994, 19.433], [4.042, 0.956, 23.551], [8.87, 2.434, 18.128], [4.093, 4.968, 19.875], [2.298, 4.504, 18.075], [7.855, 6.229, 17.696], [5.792, 8.98, 21.788], [7.545, 3.4, 23.59], [5.792, 1.007, 21.594], [5.79, 7.498, 23.167], [9.313, 10.073, 18.019], [7.47, 9.094, 18.118], [2.22, 9.834, 18.033], [4.041, 4.837, 22.059], [2.29, 8.976, 21.785], [7.467, 4.995, 19.873], [9.292, 1.002, 21.595], [0.067, 7.579, 18.747], [7.539, 6.203, 23.53], [3.752, 2.09, 19.177], [2.073, 0.883, 19.341], [4.025, 3.256, 16.093], [0.484, 3.98, 15.824], [4.04, 3.398, 23.592], [7.627, 4.047, 17.893], [4.001, 8.901, 18.263], [5.884, 6.475, 19.377], [6.016, 6.717, 13.356], [1.003, 5.504, 14.999], [6.363, 6.816, 15.085], [10.273, 6.686, 15.525], [1.132, 1.076, 15.602], [4.348, 6.523, 15.984], [3.995, 8.797, 15.906], [1.277, 4.65, 13.478], [7.491, 1.854, 14.985], [1.269, 1.607, 17.264], [6.116, 2.745, 18.495], [0.492, 8.601, 17.062], [3.972, 0.788, 15.108], [8.371, 8.46, 16.411], [1.612, 4.191, 11.733], [0.277, 2.985, 12.082], [8.628, 0.905, 14.1], [9.105, 3.685, 13.829], [0.33, 3.157, 14.085], [4.751, 5.497, 13.291], [5.736, 10.249, 17.988]]}, "structure_after_r2SCAN": {"cell_angstrom": [10.5, 10.5, 29.0], "elements": "O Si O Si O O Si Si O Si O Si O O O O Si O O O O Si Si O O O Si O O O O O Si O O O O Si O O O O Si O O Si Si Si O O O Si O O Si O O O O O O Si Si O O O O O Si Si Si Si O Hf O O Hf O O O Hf Hf O O O Hf O Hf O Hf O O Hf O O O O Hf O O O O O Hf Hf O O Hf Hf O O Hf Hf O Hf O O Hf O O O O O O O O Hf O Hf O Hf O O O O O O Hf O O O Hf Hf Hf Al Al O O Al Ce O O O O O Ce O O Al O Al O Al O O", "tags": "001110000111110001010111100110010101011101101011111100110110000000000011112222222112121111212222121111112121222222222121111222211122121211112111111111111111111111111", "positions_angstrom": [[10.264, 2.8, 5.678], [2.263, 7.018, 7.222], [6.5, 3.59, 13.048], [7.542, 3.31, 14.239], [3.412, 7.422, 11.278], [3.798, 2.827, 8.467], [10.419, 5.594, 7.718], [8.931, 3.667, 6.187], [3.517, 6.931, 6.219], [4.183, 8.687, 11.896], [5.104, 1.614, 10.309], [4.03, 2.832, 10.094], [8.528, 4.332, 11.206], [4.534, 9.724, 10.726], [2.628, 7.058, 8.803], [5.298, 7.05, 8.043], [6.586, 6.3, 8.635], [7.423, 4.36, 15.497], [7.691, 7.498, 8.7], [9.035, 6.886, 10.866], [1.378, 5.684, 7.039], [8.527, 0.024, 11.615], [3.191, 9.752, 14.643], [9.12, 2.301, 10.06], [10.15, 0.018, 11.228], [4.754, 1.205, 6.526], [3.985, 2.627, 6.863], [7.186, -0.098, 10.711], [8.383, 9.836, 13.088], [5.816, 10.239, 8.496], [1.142, 0.468, 6.308], [3.268, 9.34, 13.094], [9.658, 3.0, 8.748], [1.872, 2.152, 14.338], [2.437, 2.69, 6.314], [2.418, 6.267, 14.945], [10.167, 6.987, 8.494], [7.931, 5.793, 11.288], [4.856, 4.006, 10.948], [1.584, 9.881, 15.076], [7.506, 3.908, 5.4], [1.071, 8.288, 10.669], [5.696, 0.131, 10.067], [3.308, 9.922, 7.618], [4.048, 2.897, 13.205], [5.055, 7.336, 6.456], [0.272, 9.556, 10.061], [9.06, 7.609, 9.434], [6.658, 5.862, 10.236], [8.401, 1.587, 12.267], [9.291, 9.165, 9.521], [5.024, 4.01, 12.553], [1.452, 8.335, 6.714], [1.031, 9.946, 8.715], [2.129, 7.053, 10.361], [2.593, 2.951, 10.79], [5.306, 8.948, 6.232], [1.569, 5.625, 10.778], [7.58, 6.159, 12.83], [5.923, 6.235, 5.59], [10.247, 4.506, 8.9], [1.723, 9.815, 7.293], [6.281, 4.722, 6.162], [6.855, 5.044, 7.651], [4.933, 3.802, 6.234], [8.547, 2.899, 7.569], [9.44, 5.187, 6.496], [0.447, 2.175, 8.163], [0.943, 2.064, 6.593], [4.836, 10.209, 7.191], [3.48, 2.284, 14.563], [9.158, 2.911, 11.6], [5.548, 7.684, 17.486], [8.122, 6.496, 15.467], [0.363, 6.024, 23.159], [0.358, 8.465, 23.22], [9.112, 2.078, 22.797], [2.109, 6.073, 21.2], [3.858, 6.022, 23.157], [2.11, 0.825, 21.216], [2.109, 7.319, 22.789], [4.035, 3.56, 17.797], [10.064, 1.349, 14.603], [9.109, 8.798, 21.407], [2.5, 7.182, 17.399], [5.612, 2.077, 22.798], [3.835, 10.106, 19.559], [5.444, 0.934, 19.108], [9.368, 4.738, 17.662], [2.227, 6.045, 19.057], [5.606, 6.077, 21.199], [5.566, 8.228, 12.53], [0.362, 4.66, 21.682], [2.11, 3.543, 21.4], [7.361, 8.466, 23.222], [0.36, 3.222, 23.216], [7.344, -0.009, 19.468], [9.11, 7.321, 22.79], [0.429, 2.186, 19.326], [3.93, 7.378, 19.42], [7.466, 7.651, 19.314], [5.338, 5.071, 17.412], [0.41, 5.02, 19.566], [9.061, 6.159, 19.075], [3.86, 9.912, 21.698], [0.34, 10.136, 19.65], [9.113, 6.073, 21.203], [0.371, 3.46, 17.696], [7.361, 9.913, 21.7], [5.612, 3.548, 21.403], [7.361, 0.78, 23.175], [2.11, 2.075, 22.798], [0.36, 9.912, 21.699], [9.114, 3.543, 21.398], [7.363, 4.66, 21.679], [0.363, 0.778, 23.175], [3.858, 8.464, 23.218], [9.263, 0.864, 19.09], [3.861, 0.778, 23.174], [8.726, 2.378, 17.865], [3.91, 4.845, 19.533], [2.174, 4.463, 17.715], [7.636, 6.16, 17.358], [5.611, 8.802, 21.41], [7.364, 3.222, 23.213], [5.611, 0.829, 21.216], [5.609, 7.32, 22.789], [9.192, 9.964, 17.65], [7.291, 8.975, 17.778], [2.035, 9.72, 17.685], [3.86, 4.659, 21.681], [2.109, 8.798, 21.407], [7.306, 4.854, 19.501], [9.111, 0.824, 21.217], [0.026, 7.384, 18.467], [7.358, 6.025, 23.153], [3.599, 1.975, 18.897], [1.907, 0.773, 19.004], [3.89, 3.226, 15.816], [0.376, 3.912, 15.62], [3.859, 3.221, 23.214], [7.446, 3.948, 17.547], [3.833, 8.782, 17.916], [5.717, 6.356, 19.039], [5.999, 6.742, 13.168], [0.895, 5.434, 14.804], [6.211, 6.924, 14.905], [10.18, 6.636, 15.305], [1.048, 1.024, 15.42], [4.231, 6.38, 15.659], [3.874, 8.713, 15.676], [1.174, 4.586, 13.307], [7.358, 1.812, 14.814], [1.216, 1.592, 17.061], [5.949, 2.627, 18.15], [0.348, 8.498, 16.758], [3.872, 0.729, 14.873], [8.293, 8.348, 16.12], [1.524, 4.097, 11.59], [0.234, 2.855, 11.984], [8.522, 0.819, 14.0], [9.006, 3.562, 13.575], [0.257, 3.078, 13.918], [4.764, 5.48, 13.213], [5.573, 10.156, 17.608]]}, "run_times": ["melt and quench of 2 cells with the learned potential PET-MAD, 64 runs (165 atoms): 2,062 to 5,563 s each on 4 vCPUs (AMD EPYC, Intel Xeon).", "r²SCAN relaxation, 128 runs (165 atoms): 349 to 7,947 s each on 16 vCPUs (AMD EPYC, Intel Xeon).", "HSE06 single point, 4 runs (165 atoms): 695 to 924 s each on 16 vCPUs (AMD EPYC)."]}